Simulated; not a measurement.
{"subject": "Segregation of C as an interstitial to the coincidence interface of NiAl(110) with Si-terminated 3C-SiC(111)", "series": ["Guests as interstitials at the coincidence interface of NiAl(110) with Si-terminated 3C-SiC(111), in which the guest changes", "C as an interstitial at the interfaces of NiAl (CsCl type), in which the other material or the faces that meet changes"], "method": "Plane-wave PAW r²SCAN, at a cutoff of 480 eV, with no spin–orbit coupling, zero-point energy or entropy. The periodic cell has 232 sites and one guest for every 1.16 nm² of the interface, 8.1 Å from its images. Its size is fixed, and its second interface, whose atoms are held, is 12.2 Å away across the NiAl. The learned potential PET-MAD proposed forms at the interface from 66 starts. r²SCAN relaxed 6 of those forms, mostly the likeliest to be lowest. The perfect crystal, in a cell of 128 sites, was searched likewise. The potential also started the guest on the host's sites, with that atom pushed into a hole or onto the face, and in further holes. Forms that DFT found lower from those are included. Throughout, the perfect crystal included, the guest is an added atom. It may prefer another sort of site, which isn't compared here. A guest beside a vacancy wasn't tried, and a large one may lie lower there. Nor was it tried on the sites of the SiC or inside that, where it may lie lower. Relaxations ran to 0.015 eV/Å, looser than the program's default, on 3 k-points with a Gaussian smearing of 0.25 eV. Each energy is a single point on 22 k-points, at a smearing of 0.15 eV, with a search for lower electronic states, extrapolated to no smearing. In those the program solves a few k-points and interpolates to the rest, which isn't its default, and the search's trials take a coarser mesh. The other cells' meshes are about as dense. The other methods are such single points on r²SCAN's lowest structures, scaled to their own volume of NiAl: PBEsol (390 eV, lengths × 0.9993) and RPBE (390 eV, lengths × 1.0186). Neighbours are an element's atoms up to 1.25 times as far as its nearest. A segregation energy is a form's energy less that of the guest's lowest form in the perfect crystal, so a negative one means that the interface binds it. Whether the guest would dissolve or precipitate isn't tested.", "known_errors": "In our tests on 6 cases at interfaces, twice the area moved the lowest segregation energy by 0.04 eV on average (8% of the mean size, and at most 0.11 eV), and the change in the work of separation by 0.07 eV on average (8% of the mean size, and at most 0.18 eV). Harder searches on other potentials found a form over 0.05 eV lower, in the bulk or at the interface, in none of 20 random cases, and on the faces in 4 of 20. None of those tests had a compound wire or SiO2. An added guest in a conducting compound has many forms. ", "lab_check": "Too few measurements could be compared to pass or fail our segregation energies at interfaces. Against the only one, a loosely measured enthalpy at Al's interface with Al₂O₃, r²SCAN bound the guest too weakly, by 57% of the measured size.", "clean_interface": {"method": "r²SCAN", "surface_cells_of_wire_and_partner": [10, 14], "angle_between_their_shortest_lattice_vectors_deg": 10.9, "wire_strain_percent": 0, "partner_principal_strains_percent": [1.4, -0.6], "wire_thickness_A": 12.2, "partner_thickness_A": 10.4, "wire_atoms_in_a_full_layer": 20, "wire_atoms_added_at_the_interface": 0, "wires_outer_layers": [{"atoms": 20, "spacing_from_the_partners_first_layer_A": 2.3}], "pairs_across_the_interface": {"Al-C": {"shortest_A": 3.08}, "Al-Si": {"shortest_A": 2.46, "within_2.78_A": {"pairs_per_nm2": 5.2, "mean_A": 2.58}}, "Ni-C": {"shortest_A": 2.21, "within_2.4_A": {"pairs_per_nm2": 0.9, "mean_A": 2.21}}, "Ni-Si": {"shortest_A": 2.33, "within_2.82_A": {"pairs_per_nm2": 11.2, "mean_A": 2.45}}}, "work_of_separation_J_m2": 3.04, "work_of_adhesion_against_a_perfect_face_J_m2": 3.04, "work_of_parting_one_layer_within_the_wire_J_m2": 3.46, "found_by": "learned potentials' searches over translations and the number of the wire's formula units, with the lowest forms relaxed in r²SCAN. The orientation and termination were chosen, and the interface was kept sharp."}, "in_the_perfect_crystal": [{"form": "interstitial", "r²SCAN": {"nearest_site_of_the_clean_cell_A": 1.43, "guest_to_neighbours_A": {"Al": [1.85, 1.86], "Ni": [1.95, 1.95, 1.95, 1.95]}, "guest_Voronoi_volume_A3": 7.1, "largest_move_of_the_host_A": 0.42, "guest_Bader_charge_e": -1.99, "guest_Hirshfeld_moment_muB": 0.0}, "PBEsol": {"guest_Hirshfeld_moment_muB": 0.0}, "RPBE": {"guest_Hirshfeld_moment_muB": 0.0}}, {"form": "interstitial", "r²SCAN": {"nearest_site_of_the_clean_cell_A": 1.43, "guest_to_neighbours_A": {"Ni": [1.8, 1.8], "Al": [2.04, 2.04, 2.04, 2.04]}, "guest_Voronoi_volume_A3": 7.5, "largest_move_of_the_host_A": 0.37, "guest_Bader_charge_e": -2.45, "guest_Hirshfeld_moment_muB": 0.0, "above_the_lowest_eV": 0.06}}], "at_the_interface": [{"form": "interstitial, 0.6 Å from the plane", "such_places_per_nm2": 0.86, "r²SCAN": {"nearest_site_of_the_clean_cell_A": 1.32, "guest_to_neighbours_A": {"Si": [1.85], "Ni": [1.88, 1.95], "Al": [2.02, 2.09]}, "guest_Voronoi_volume_A3": 8.9, "largest_move_of_the_host_A": 0.58, "guest_Bader_charge_e": -2.34, "guest_Hirshfeld_moment_muB": 0.0, "segregation_energy_eV": -2.25}, "PBEsol": {"guest_Hirshfeld_moment_muB": 0.0}, "RPBE": {"guest_Hirshfeld_moment_muB": 0.0}}, {"form": "interstitial, 0.6 Å from the plane", "such_places_per_nm2": 0.86, "r²SCAN": {"nearest_site_of_the_clean_cell_A": 1.57, "guest_to_neighbours_A": {"Si": [1.81], "Al": [1.89, 1.89], "Ni": [1.98, 2.21]}, "guest_Voronoi_volume_A3": 9.0, "largest_move_of_the_host_A": 0.41, "guest_Bader_charge_e": -2.44, "guest_Hirshfeld_moment_muB": 0.0, "segregation_energy_eV": -2.1}}, {"form": "interstitial, 0.6 Å from the plane", "such_places_per_nm2": 0.86, "r²SCAN": {"nearest_site_of_the_clean_cell_A": 1.35, "guest_to_neighbours_A": {"Ni": [1.87, 1.95], "Si": [1.89], "Al": [2.01, 2.16]}, "guest_Voronoi_volume_A3": 9.0, "largest_move_of_the_host_A": 0.53, "guest_Bader_charge_e": -2.26, "guest_Hirshfeld_moment_muB": 0.0, "segregation_energy_eV": -2.07}}, {"form": "interstitial, 0.6 Å from the plane", "such_places_per_nm2": 0.86, "r²SCAN": {"nearest_site_of_the_clean_cell_A": 1.43, "guest_to_neighbours_A": {"Si": [1.84], "Ni": [1.89, 1.95], "Al": [2.04, 2.05]}, "guest_Voronoi_volume_A3": 8.8, "largest_move_of_the_host_A": 0.82, "guest_Bader_charge_e": -2.4, "guest_Hirshfeld_moment_muB": 0.0, "segregation_energy_eV": -2.04}}, {"form": "interstitial, 0.6 Å from the plane", "such_places_per_nm2": 0.86, "r²SCAN": {"nearest_site_of_the_clean_cell_A": 1.42, "guest_to_neighbours_A": {"Si": [1.82], "Al": [1.89, 1.9], "Ni": [2.06, 2.15, 2.56]}, "guest_Voronoi_volume_A3": 8.9, "largest_move_of_the_host_A": 0.86, "guest_Bader_charge_e": -2.46, "guest_Hirshfeld_moment_muB": 0.0, "segregation_energy_eV": -1.98}}, {"form": "interstitial, 0.6 Å from the plane", "such_places_per_nm2": 0.86, "r²SCAN": {"nearest_site_of_the_clean_cell_A": 1.52, "guest_to_neighbours_A": {"Si": [1.85], "Ni": [1.93, 1.95], "Al": [1.99, 2.13]}, "guest_Voronoi_volume_A3": 8.9, "largest_move_of_the_host_A": 1.06, "guest_Bader_charge_e": -2.41, "guest_Hirshfeld_moment_muB": 0.0, "segregation_energy_eV": -1.59}}], "lowest_form": {"segregation_energy_eV": {"r²SCAN": -2.25, "PBEsol": -2.04, "RPBE": -1.96}, "agreement": "The methods agree on the sign. In r²SCAN, PBEsol and RPBE the interface binds the guest. They span 0.29 eV, or 13% of the largest."}, "cohesion": {"method": "The cell is parted between its two materials by 13 Å of vacuum, with a dipole correction, and relaxed. The change in the work of separation is the guest's energy on the faces less that in its lowest form at the interface (Rice and Wang's measure), so a positive one strengthens it and a negative one embrittles it. This is ideal brittle parting, with no plasticity, and it matters only as far as the guest gathers there. r²SCAN relaxed 6 of the potential's forms on the faces. The two materials stay joined at the cell's second interface.", "lab_check": "This sort missed its lab check, of the sign of a guest's effect on adhesion. With the guest in the lowest form that counted on either face, r²SCAN (in some cases r²SCAN+rVV10) had the right sign in 12 of 13 cases where it lowers a measured adhesion, and in 6 of 11 where it raises one (3 of 11 before we found values on oxides' faces unsound, and stopped counting them). With the guest kept on the wire's face those were 9 of 13 and 9 of 11. Most of the measurements are loose, and a bare face can be far more reactive than a real one.", "doubts": ["Some of these results are doubtful; see the notes after them."], "with_the_guest_on_the_face_of_the_wire": {"form": "added, 0.3 Å beyond the outermost plane of the face of NiAl", "r²SCAN": {"guest_to_neighbours_A": {"Ni": [1.81, 1.81], "Al": [2.06, 2.06, 2.32]}, "largest_move_of_the_host_A": 0.36, "guest_Bader_charge_e": -1.94, "guest_Hirshfeld_moment_muB": 0.0, "change_in_work_function_eV": -0.03, "segregation_energy_eV": -2.14}, "PBEsol": {"guest_Hirshfeld_moment_muB": 0.0}, "RPBE": {"guest_Hirshfeld_moment_muB": 0.0}, "change_in_work_of_separation_eV_per_guest": {"r²SCAN": 0.1, "PBEsol": 0.08, "RPBE": 0.11}, "at_this_coverage": {"r²SCAN": {"J_m2": 0.01, "percent_of_the_clean_work": 0.5}}, "agreement": "The methods agree on the sign. In r²SCAN, PBEsol and RPBE it raises the work of this parting, which isn't the easiest. They span 0.03 eV, or 27% of the largest."}, "with_the_guest_on_the_face_of_the_other_material": {"form": "added, 0.8 Å beyond the outermost plane of the face of SiC", "r²SCAN": {"guest_to_neighbours_A": {"C": [1.69], "Si": [1.92, 1.92, 1.93]}, "largest_move_of_the_host_A": 0.28, "guest_Bader_charge_e": -1.72, "guest_Hirshfeld_moment_muB": 0.01, "change_in_work_function_eV": -0.87, "segregation_energy_eV": -2.66}, "PBEsol": {"guest_Hirshfeld_moment_muB": 0.01}, "RPBE": {"guest_Hirshfeld_moment_muB": 0.01}, "change_in_work_of_separation_eV_per_guest": {"r²SCAN": -0.41, "PBEsol": -0.7, "RPBE": -0.47}, "at_this_coverage": {"r²SCAN": {"J_m2": -0.06, "percent_of_the_clean_work": -1.9}}, "agreement": "The methods agree on the sign. In r²SCAN, PBEsol and RPBE it lowers the work of separation of the interface. They span 0.29 eV, or 41% of the largest."}, "notes_on_the_results": {"doubts": ["In r²SCAN, PBEsol and RPBE, on the faces, the cell without the guest is magnetic, and the guest can change its moments."]}}, "structure": {"about": "The lowest form at the interface, relaxed in r²SCAN, in Å, from the guest outwards. The interface is normal to z.", "cell": [[0.0, 8.099, 0.0], [-14.318, 0.0, 0.0], [-0.861, 0.556, 22.527]], "atoms": "C 0.00 0.00 0.00; Si 0.34 -0.08 1.81; Ni 1.72 0.11 -0.75; Ni -1.87 0.08 -0.55; Al -0.11 -1.91 -0.65; Al -0.09 1.99 -0.63; Al -0.09 0.04 -2.58; C -1.33 -0.70 2.43; C 0.69 1.67 2.41; C 1.75 -1.24 2.35; Si -2.64 0.46 1.71; Si -0.68 2.86 1.75; Si -1.65 -2.46 1.77; Al 2.87 -2.02 -0.67; Ni 1.32 -1.96 -2.68; Ni 1.35 2.08 -2.62; Al 2.85 2.20 -0.61; Ni -1.53 -1.97 -2.68; Ni -1.53 2.02 -2.64; Al -2.97 -2.05 -0.64; Al -3.03 2.05 -0.67; Si 1.40 -3.02 1.72; Si 2.41 2.24 1.82; Si 3.46 -0.63 1.70; Al 2.87 0.03 -2.73; Al -3.00 0.00 -2.63; C -2.38 2.24 2.33; Ni 1.33 -3.83 -0.54; Ni 4.21 -0.02 -0.60; Ni -1.44 -4.01 -0.42; C -0.28 -3.55 2.45; Ni -4.46 -0.07 0.11; Si -1.33 -0.67 4.30; C 3.78 1.08 2.44; Si 0.72 1.67 4.30; Al -0.09 -4.01 -2.58; Si 1.76 -1.24 4.26; Ni 1.32 0.01 -4.64; Ni -1.52 0.03 -4.67; C -4.38 -0.08 2.38; Al -0.07 2.05 -4.65; Al -0.11 -2.00 -4.69; C -3.37 -2.98 2.39; C -0.98 1.09 4.89; C 0.06 -1.80 4.91; Si -2.35 2.24 4.24; Si -3.77 3.41 1.66; C 2.09 0.50 4.92; Si -4.73 -1.83 1.80; Ni 4.24 2.06 -2.61; C 2.77 3.98 2.43; Ni 4.28 -2.02 -2.68; Al 2.78 -4.00 -2.61; Ni -4.33 -2.10 -2.73; Ni -4.36 2.07 -2.75; Si -0.28 -3.55 4.31; Al -2.89 -4.04 -2.63; C 4.81 -1.82 2.35; Al 2.77 -2.01 -4.65; Al 2.80 2.05 -4.65; Si 3.79 1.08 4.31; Ni 4.32 -3.92 -0.65; C -3.03 -1.23 4.90; Ni -4.30 3.98 -0.64; Al -2.92 2.04 -4.70; Al -2.92 -2.01 -4.74; Si 4.44 -3.58 1.68; Si 5.46 1.64 1.81; C 1.08 3.40 4.93; Al 5.69 2.08 -0.64; Al 5.74 -2.03 -0.66; Si -4.39 -0.07 4.28; Al -5.74 -2.07 -0.66; Al -5.77 2.01 -0.67; Si -5.80 1.05 1.80; Si -3.37 -2.98 4.28; Al 5.72 0.01 -2.58; Ni 1.33 -4.02 -4.63; C 3.13 -2.37 4.91; Al -5.75 -0.02 -2.55; Ni 4.28 -0.02 -4.65; Ni -1.50 -4.04 -4.65; Ni -4.37 0.03 -4.63; Si 2.78 3.98 4.30; C -4.05 1.67 4.86; C -5.45 2.82 2.34; C -1.99 3.98 4.89; Si 4.82 -1.81 4.26; Al -0.09 0.01 -6.70; Si 6.53 -1.21 1.75; Si -0.97 1.10 6.78; C 4.15 2.83 4.92; Si 0.06 -1.80 6.80; Ni 1.33 -2.00 -6.66; Ni 1.35 2.03 -6.68; C 5.16 -0.08 4.93; Ni 7.13 -0.08 -0.42; C 5.82 3.40 2.39; Si 2.11 0.51 6.82; Ni -1.50 2.03 -6.70; Al 2.79 0.02 -6.65; Ni -1.51 -1.99 -6.80; C -6.44 -2.40 2.36; C 6.84 0.50 2.44; Al -2.96 0.01 -6.72; C 0.40 -0.06 7.42; Ni 4.22 -4.02 -4.62; Si -5.42 2.82 4.25; Al 5.70 -4.05 -2.65; Si -3.02 -1.22 6.78; Al -5.75 -4.06 -2.68; Ni -4.34 -4.05 -4.70; Al 5.67 2.03 -4.65; Al 5.71 -2.01 -4.65; Si 1.09 3.40 6.81; Al -5.75 -2.01 -4.71; Al -5.80 2.02 -4.70; Al -0.07 -4.04 -6.71; C -6.09 -0.66 4.89; Si 3.13 -2.36 6.80; C -2.67 0.52 7.38; Ni 7.14 2.03 -2.64; C -5.07 -3.54 4.88; C -1.64 -2.36 7.39; Ni 7.18 -2.06 -2.67; C -0.61 2.83 7.40; Si 5.84 3.40 4.27; Si -4.03 1.68 6.76; Si -6.83 3.96 1.64; Si -6.43 -2.40 4.26; Ni 4.22 -2.01 -6.59; Si -1.98 3.98 6.78; Si 6.85 0.50 4.32; C 1.44 -2.94 7.43; C 2.46 2.25 7.43; Ni 4.21 2.04 -6.68; Ni -7.11 -4.06 -0.68; Ni -4.36 2.06 -6.70; Al 2.77 -4.05 -6.65; C 3.48 -0.64 7.48; Ni -4.35 -2.02 -6.78; Al -2.90 -4.02 -6.74; C 6.19 -2.96 4.89; Si 4.16 2.83 6.80; Ni 7.12 0.00 -4.62; Si 5.18 -0.07 6.83; Al 5.67 0.03 -6.66; Ni 1.37 -0.05 -8.71; Al -5.81 0.02 -6.70; Ni -1.53 -0.01 -8.76; C -7.11 2.25 4.90; Al -0.05 2.00 -8.70; C -3.68 3.42 7.38; C -4.71 -1.80 7.41; Al -0.04 -2.05 -8.77; Si -6.08 -0.65 6.79; Si -5.05 -3.54 6.78; Al 2.80 -2.03 -8.59; Si 0.39 -0.06 9.31; Al 2.81 2.01 -8.69; C 4.50 -3.52 7.41; C -5.72 1.10 7.37; C 5.53 1.68 7.42; Ni 7.12 -4.04 -4.67; Al -2.95 2.04 -8.72; Al -2.94 -2.00 -8.84; Al 5.64 -4.04 -6.64; Si -2.66 0.54 9.26; Si 6.20 -2.95 6.79; Ni 4.18 0.01 -8.71; Si -1.63 -2.36 9.29; Al -5.78 -4.02 -6.70; Si -0.61 2.82 9.30; Ni 1.41 -4.08 -8.76; Ni -1.46 -4.06 -8.82; Ni -4.44 0.05 -8.80; Si 1.41 -2.93 9.32; Si 2.46 2.27 9.32; Ni 7.10 -2.03 -6.68; Ni 7.08 2.07 -6.70; C 6.54 -1.23 7.44; Si 3.49 -0.65 9.40; C -1.32 -0.60 9.95; Si -7.10 2.26 6.78; C 0.77 1.68 9.95; C 1.75 -1.18 10.00; C -2.30 2.26 9.88; Ni 4.23 -4.02 -8.65; Al 5.62 -1.98 -8.58; C -0.28 -3.52 9.83; Si -3.66 3.39 9.28; Al 5.60 2.06 -8.69; Si -4.67 -1.80 9.30; Ni -4.36 -4.01 -8.75; Al -5.84 2.08 -8.70; Al -5.84 -1.96 -8.74; C 3.85 1.14 9.97; Al -0.10 -0.08 -10.77; C -6.75 4.00 7.40; C -4.35 -0.05 9.89; C -3.32 -2.94 9.88; Ni 1.39 1.84 -10.62; Si 4.52 -3.53 9.28; Ni -1.48 1.92 -10.63; Si -5.69 1.12 9.26; Ni 1.62 -2.08 -10.62; Si 5.57 1.71 9.32; C 2.81 4.00 9.96; Ni -1.36 -2.11 -10.81; Al 2.78 -0.03 -10.82; Al -3.06 0.07 -10.76; Ni 7.01 0.08 -8.75; C 4.87 -1.81 10.05; Ni 4.22 -2.01 -10.51; Si 6.58 -1.22 9.36; Al 0.05 -4.16 -10.76; C -5.35 2.84 9.88; Ni -4.46 2.15 -10.63; Ni 4.21 2.04 -10.80; Al 2.88 -4.14 -10.67; Al -2.91 -4.05 -10.75; Ni 7.06 -3.97 -8.66; Ni -4.53 -1.91 -10.80; C 5.89 3.45 9.93; Al 5.55 0.08 -10.71; C -6.36 -2.37 9.98; Si -6.71 3.98 9.29; Al -5.98 0.13 -10.74; C -7.38 0.54 9.85; Al 5.64 -3.98 -10.68; Ni 6.82 -1.95 -10.58; Al -5.84 -3.90 -10.69; Ni 7.00 2.25 -10.63"}, "run_times": ["relaxations with the learned potential PET-MAD, which propose the guest's sites, 4 runs (128 to 232 atoms): 223 to 584 s each on 16 vCPUs (AMD EPYC, Intel Xeon).", "r²SCAN relaxation, 15 runs (128 to 233 atoms): 86 to 504 s each on 8 vCPUs (AMD EPYC, Intel Xeon).", "r²SCAN single point, with a search for lower electronic states, in the DFT code, 8 runs (128 to 233 atoms): 30 to 196 s each on one H200.", "r²SCAN single point, with a search for lower electronic states, in the DFT code, 4 runs (129 to 233 atoms): 35 to 155 s each on one H100.", "PBEsol stresses of the perfect crystal, for its lattice, in the DFT code (2 atoms): 5 s on 16 vCPUs (AMD EPYC).", "PBEsol single point, with a search for lower electronic states, in the DFT code, 5 runs (128 to 233 atoms): 18 to 65 s each on one H200.", "RPBE stresses of the perfect crystal, for its lattice, in the DFT code (2 atoms): 7 s on 16 vCPUs (AMD EPYC).", "RPBE single point, with a search for lower electronic states, in the DFT code, 3 runs (129 to 233 atoms): 31 to 90 s each on one H100.", "RPBE single point, with a search for lower electronic states, in the DFT code, 4 runs (128 to 233 atoms): 18 to 69 s each on one H200.", "r²SCAN single point, with a search for lower electronic states, in the DFT code, 6 runs (232 to 233 atoms): 758 to 1,047 s each on 16 vCPUs (AMD EPYC, Intel Xeon).", "PBEsol single point, with a search for lower electronic states, in the DFT code (233 atoms): 279 s on 16 vCPUs (AMD EPYC).", "RPBE single point, with a search for lower electronic states, in the DFT code (233 atoms): 252 s on 16 vCPUs (AMD EPYC).", "r²SCAN relaxation, 10 runs (232 to 233 atoms): 17 to 39 s each on one H200.", "r²SCAN relaxation, 2 runs (233 atoms): 23 to 25 s each on one H100.", "PBEsol single point, with a search for lower electronic states, in the DFT code, 2 runs (233 atoms): 28 to 97 s each on one H100."]}